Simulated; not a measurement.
{"formula": "Ca2Sn", "space_group": "Pnma", "property": "dielectric response", "method": {"name": "r²SCAN perturbation theory, at 0 K", "program": "dft", "known_error": "In our tests against measurements, in r²SCAN, electronic permittivities of main-group and closed-shell compounds were typically 4% too high (65 crystals), and static ones from 20 to 40 were 16% off (20, mostly measured at room temperature)."}, "notes": ["In our tests on crystals that have gaps under 1.5 eV and no Pb or Bi, the electronic permittivity was up to 40% off.", "The indices and the reflectance, at normal incidence, hold well below the gap and above the vibrations, and the polarisability is by Clausius and Mossotti's relation. A single permittivity is a mean over directions, and the single index and the reflectance follow from the mean electronic permittivity. The principal indices are listed lowest first, and the birefringence is their spread.", "Tensors have x along a and y in the plane of a and b, and a Born tensor is that of the atom at its site's listed position, with a row for each direction of the field. An element's sites are numbered in the structure's order.", "The listed frequencies are harmonic, at Γ and transverse, with each degenerate set given once. Stability away from Γ wasn't calculated.", "The remaining notes are on the crystal's structure and ground state.", "The ground state's two gaps alone don't show whether spin–orbit coupling has inverted the bands."], "caution": "Some of these results are doubtful; see the notes after them.", "values": {"static_permittivity": 24.3, "electronic_permittivity": 14.2, "ionic_permittivity": 10.1, "refractive_index": 3.77, "principal_refractive_indices": [3.655, 3.75, 3.891], "birefringence": 0.237, "reflectance_below_the_gap": 0.337, "electronic_polarisability_Å3_per_formula_unit": 18.6, "static_permittivity_tensor": [[26.7, 0, 0], [0, 22.6, 0], [0, 0, 23.6]], "electronic_permittivity_tensor": [[15.1, 0, 0], [0, 13.4, 0], [0, 0, 14.1]], "born_charges_e": [{"site": "Ca1", "mean": 2.14, "tensor": [[1.88, 0, -0.02], [0, 2.35, 0], [0.08, 0, 2.18]]}, {"site": "Ca2", "mean": 1.71, "tensor": [[1.9, 0, -0.14], [0, 1.51, 0], [-0.11, 0, 1.73]]}, {"site": "Sn", "mean": -3.85, "tensor": [[-3.79, 0, 0.1], [0, -3.85, 0], [-0.15, 0, -3.91]]}], "infrared_active_frequencies_cm-1": [67, 87, 121, 123, 128, 130, 137, 158, 189, 193, 193, 197], "permittivity_that_each_adds": [0.41, 1.12, 0.91, 2.53, 2.9, 0.12, 1.59, 0.08, 0.2, 0.01, 0.0, 0.26], "other_optical_frequencies_cm-1": [59, 69, 80, 85, 86, 92, 106, 111, 113, 123, 126, 128, 128, 149, 156, 178, 186, 191, 194, 207, 215], "highest_polar_longitudinal_frequency_cm-1": 206}, "structure": {"cell": {"a": 7.926, "b": 5.067, "c": 9.532}, "sites": [["Ca", "4c", 0.0216, 0.25, 0.1839], ["Ca", "4c", 0.1574, 0.25, 0.5715], ["Sn", "4c", 0.2508, 0.25, 0.8921]], "relaxed_in": "r²SCAN", "starting_structure": "a calculated one from the Materials Project"}, "ground_state": {"method": "r²SCAN", "program": "dft", "energy_above_hull_meV_per_atom": 0, "magnetic_order": "none"}, "notes_on_the_results": {"notes": ["The k-mesh may be coarse for the vibrations. It wasn't refined further, since a small error in their forces would change the static permittivity by under 4%.", "The least direct gap is only 0.31 eV in r²SCAN, whose gaps are usually too narrow, so the electronic permittivity and the figures that follow from it may be too large. In our tests r²SCAN's ε∞ was 7% above measurement in GaAs, but 29% in Cu₂O, whose band edge has d states.", "Of the 10.1 that the ions add to the mean permittivity, 2.90 comes from the vibration at 128 cm⁻¹ (kinetic energy 70% Ca and 30% Sn), 2.53 from that at 123 cm⁻¹ (58% Ca and 42% Sn) and 1.59 from that at 137 cm⁻¹ (75% Ca and 25% Sn). The lowest vibration that adds 0.1 or more is at 67 cm⁻¹ (71% Sn and 29% Ca), and adds 0.41. The polar vibrations' mean frequency, weighted by what each adds and taken over inverse squares, is 116 cm⁻¹.", "The lowest optical vibration's kinetic energy is 79% Sn and 21% Ca, and the highest one's 97% Ca.", "Spin–orbit coupling may invert the bands, and these values, which leave it out, could then be far off.", "The structure's symmetry forbids piezoelectricity.", "The remaining notes are on the crystal's structure and ground state.", "In r²SCAN, a gap as narrow as this crystal's is often half the real one, or less."]}, "run_times": {"this_property": ["r²SCAN DFPT Γ-point phonons, permittivity and Born charges with their ground state (12 atoms, 108 k-points, 108-point k-mesh for the density and further k-points of its own for the field's response): 2.1 min on 16 vCPUs (AMD EPYC)."]}}